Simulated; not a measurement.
{"formula": "AgSeO4", "space_group": "C2/c", "property": "a calculation that gave no result", "of": {"calculation": "magnetocrystalline anisotropy", "settings": {"functional": "r2SCAN", "self-consistent": false}}, "method": {"name": "magnetocrystalline anisotropy, for the crystal as relaxed in r²SCAN", "program": "dft"}, "notes": ["The remaining notes are on the crystal's structure and ground state.", "r²SCAN can choose the wrong magnetic order, or give one to a crystal that really has none."], "caution": "The crystal's structure or ground state is in some doubt; see the notes after the results.", "structure": {"cell": {"a": 8.368, "b": 5.424, "c": 8.228, "beta": 95.35}, "sites": [["Ag", "4c", 0.25, 0.25, 0], ["Se", "4e", 0, 0.0831, 0.25], ["O", "8f", 0.0139, 0.2545, 0.0853], ["O", "8f", 0.1657, 0.0849, 0.7722]], "relaxed_in": "r²SCAN", "starting_structure": "a calculated one, made by putting other elements into a structure from the Materials Project or the Crystallography Open Database and relaxing it with the learned potential PET-OMat"}, "ground_state": {"method": "r²SCAN", "program": "dft", "energy_above_hull_meV_per_atom": 19, "magnetic_order": "ferromagnetic"}, "notes_on_the_results": {"notes": ["The anisotropy is not settled, since second variation couldn't be solved, and self-consistent runs alone aren't made for an order of so low a symmetry. The finest k-mesh has 108 points, with a smearing of 0.05 eV.", "The remaining notes are on the crystal's structure and ground state.", "The crystal's relaxation moved far from the starting structure.", "Without a U, the gap in r²SCAN of a compound with moments on an open d shell can be several times too narrow."]}, "run_times": {"this_calculation": ["r²SCAN single point with force-theorem magnetic anisotropy, stopped by an error (12 atoms, 108 k-points, spin-polarised): 24 s on 16 vCPUs (AMD EPYC).", "r²SCAN single point (12 atoms, 108 k-points, spin-polarised): 28 s on 4 vCPUs (AMD EPYC).", "pymatgen, Ewald sums of magnetic dipoles: 1 s on 4 vCPUs (AMD EPYC).", "Together these used 8.3 vCPU-minutes."]}}